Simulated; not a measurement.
{"formula": "TlVO2(SO4)·3H2O", "space_group": "P2_1", "property": "second-order optical susceptibility", "method": {"name": "r²SCAN perturbation theory to third order, for the electrons at low frequency with the ions held", "program": "The DFT code, with our own scripts for the figures over directions", "known_error": "In our tests on 17 crystals with gaps over 1.5 eV in r²SCAN, a main entry was typically 15% from the one measured with infrared light and at worst 3 times it, in NaNO₂, and small entries were far rougher."}, "notes": ["The response has local fields but no excitons, and keeps r²SCAN's own gap, which is about 3.0 eV on its k-mesh, though a mesh can miss the band edges.", "d is half of χ⁽²⁾, in Voigt's notation with x along a, y along b and z normal to both. Symmetry, and Kleinman's at low frequency, gives the entries that aren't listed, and all change sign in the inverted crystal.", "A powder's d is Kurtz and Perry's root mean square over orientations, which ignores phase matching. The largest d is a size, without its sign.", "Miller's ratio is the powder's d over the cube of the mean linear susceptibility.", "The groups that contain hydrogen are held in one orientation here. In a real crystal such groups often turn or are disordered, which can average their share of the effect away.", "A direction in square brackets is a lattice vector's.", "The tests that give the known error had no compound of Tl.", "The values leave out spin–orbit coupling.", "The remaining notes are on the crystal's structure and ground state.", "In our tests on thirteen oxides of pentavalent V, the gap in r²SCAN was from 13% narrower than the measured one to 30% wider, and more often wider."], "structure": {"cell": {"a": 6.212, "b": 9.797, "c": 6.703, "beta": 107.99}, "sites": [["Tl", "2a", 0.1794, -0.0034, 0.1784], ["V", "2a", 0.123, 0.3418, 0.3765], ["H", "2a", 0.0266, 0.1083, 0.6489], ["H", "2a", 0.1906, 0.613, 0.2675], ["H", "2a", 0.2794, 0.5499, 0.6921], ["H", "2a", 0.3252, 0.4161, 0.8177], ["H", "2a", 0.3897, 0.6881, 0.076], ["H", "2a", 0.4694, 0.1968, 0.6903], ["S", "2a", 0.4141, 0.847, 0.7346], ["O", "2a", 0.0449, 0.2895, 0.137], ["O", "2a", 0.0681, 0.5538, 0.2881], ["O", "2a", 0.1821, 0.2006, 0.5164], ["O", "2a", 0.1787, 0.8725, 0.5882], ["O", "2a", 0.2258, 0.4559, 0.6887], ["O", "2a", 0.3777, 0.7097, 0.2134], ["O", "2a", 0.4402, 0.3886, 0.3977], ["O", "2a", 0.4419, 0.7019, 0.7885], ["O", "2a", 0.4609, 0.9341, 0.9186]], "relaxed_in": "r²SCAN", "starting_structure": "a calculated one from the Materials Project"}, "values": {"powder_d_pm_per_V": 2.75, "largest_d_with_pump_and_harmonic_polarised_alike_pm_per_V": 4.68, "light_polarised_for_that_d": "along [210]", "d_pm_per_V": {"d16": 3.76, "d22": 1.55, "d23": 0.53, "d14": -0.1}, "refractive_indices_for_light_polarised": {"along b": 1.707, "at θ = 9° from z and φ = 0° from x": 1.723, "at θ = 81° from z and φ = 180° from x": 1.77}, "miller_ratio_pm_per_V": 0.341}, "ground_state": {"method": "r²SCAN", "program": "dft", "energy_above_hull_meV_per_atom": 1, "magnetic_order": "none"}, "run_times": {"this_property": ["r²SCAN DFPT Raman tensors and χ⁽²⁾ with their ground state (36 atoms, 18 k-points, 60-point k-mesh for the density and further k-points of its own for the field's response): 7.8 min on 16 vCPUs (Intel Xeon)."]}}